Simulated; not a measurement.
{"step": "Rh(C2H4)(Cp)* → Rh(Cp)* + C2H4*", "abbreviations": {"Cp": "cyclopentadienyl, C5H5"}, "face": "Rh(111)", "about": "Part of a network of reactions for the thermal atomic layer deposition of Rh on itself. The slab was cut from the crystal at rev-vdW-DF2's lattice (a = 3.811 Å), and is 6.6 Å thick, with its lowest 50% of atoms held. In rev-vdW-DF2's tests of this slab with Cl, CO and an adatom, a finer k-mesh than the energies' moved an energy of adsorption by up to 0.01 eV (0.6%), a wider cell (where the site was the same) by 0.04 eV (2.1%), and more held layers by 0.06 eV (3.0%), where the percentages are of those energies' mean size. The clean slab has no moment in rev-vdW-DF2, but r²SCAN+rVV10 has a magnetic state that is 3 meV an atom lower, which isn't used.", "method": "Plane-wave PAW DFT in our DFT code. rev-vdW-DF2 made the structures and vibrations, from starts that learned potentials proposed, and r²SCAN+rVV10, optB88-vdW and RPBE are single points on those structures. optB88-vdW is close kin to rev-vdW-DF2, so their agreement shows little, and RPBE has no dispersion, so it binds large fragments too weakly. A star marks what is adsorbed. Each fragment is alone in its cell on a clean face, where a film that grows is crowded and rough. Energies are electronic, with no zero-point energy unless they say so. The slab is Rh64, with its lowest 32 atoms held, in a cell of 1.01 nm² by 25 Å, with a dipole correction. Its k-mesh is 2×2 shifted for structures and 3×3 shifted for energies, which are extrapolated from a Gaussian smearing of 0.2 eV. Each energy had a search for lower electronic states. rev-vdW-DF2's also tested for a magnet, and the other methods have spin only where it found one. Wavenumbers are with the slab held still, so by the reduced mass the stretch of a bond to one of its atoms is too low, by up to about half where that atom is much the lighter. Reactants and products are each at their lowest found, and apart, from runs that aren't among those timed here. Atoms count as bonded within 1.22 times the sum of their covalent radii plus 0.1 Å, and hollows of different stacking aren't told apart.", "search": "The learned potential PET-MAD began 32 scans, and refined the lowest, which it also tried at 24 other places. Another learned potential climbed from 32 copies of the lowest tops. A second search began from a low pose of Rh(C2H4)(Cp)* that DFT had relaxed. DFT tried 5 of the lowest paths, and a lower one may exist. Moves between sites and conformers are taken to be faster than the step. One calculator jumped between all these structures, which is the likely cause of any warning on its trajectory's energy.", "known_errors": ["Against 15 barriers of small molecules on Ru, Rh, Ir and NiAl, derived from measurements (three are those of functionals that match molecular beams, one of them RPBE), the mean absolute error was 0.41 eV (46% of the mean size) in rev-vdW-DF2, 0.50 (55%) in r²SCAN+rVV10, 0.35 (39%) in optB88-vdW and 0.16 (18%) in RPBE. On average rev-vdW-DF2 put the 7 from the gas 0.56 eV (77%) too low, the 5 splittings on the surface 0.29 eV (31%) too low and the 3 recombinations 0.28 eV (22%) too high. In rev-vdW-DF2, 29 differences between them of over 0.2 eV (0.87 on average) were 58% off, and 86% had the right sign. So rev-vdW-DF2 missed our pass mark (0.2 eV and 25%, with differences under 50% off and 85% right in sign). RPBE met it. Trends between faces are barely tested. No measured case had a halogen, a precursor or a large ligand, or was on Mo or a silicide.", "In all 26 whole reactions that were checked against tabulated enthalpies (of metal halides, carbonyls and RuO₄), all four methods put the way from the gaseous precursor to the film too far uphill, by a mean 1.6 to 1.9 eV a molecule (47% to 57% of the mean size). Their spread doesn't show this error, and how it's shared among the steps is unknown.", "A random 162 steps were searched again on PET-MAD alone, about three times as hard and from another seed. In rev-vdW-DF2 its top was over 0.1 eV lower (about 14% of a typical barrier) in 24, and that much higher in 11. Only 10 of the lower ones were converged saddles that lead to the products, and those were at most 0.5 eV lower.", "As a test of the program alone, VASP made r²SCAN+rVV10 single points on the same structures for 1099 steps of smaller fragments without spin. Its barriers differed from our DFT code's by a mean 0.004 eV (0.6% of their mean size), and by at most 0.03."], "outcome": "The top is a saddle that was converged on DFT's forces, with a negative curvature along its mode. DFT relaxations from its two sides gave the structures before and after it. Those could stop at 0.05 eV/Å, so either may be a shelf and no true minimum.", "top_above_the_reactants_eV": {"rev-vdW-DF2": 0.44, "r²SCAN+rVV10": 0.43, "optB88-vdW": 0.5, "RPBE": 0.59, "range": "0.16 eV, 33% of their mean size (0.07 eV without RPBE)"}, "reaction_energy_eV": {"rev-vdW-DF2": -0.08, "r²SCAN+rVV10": -0.01, "optB88-vdW": -0.18, "RPBE": -0.8, "range": "0.79 eV, 295% of their mean size (0.17 eV without RPBE)", "signs": "too near zero to tell"}, "rates": {"about": "By transition-state theory, at kT/h over the highest in free energy of the top and the two sides, with no tunnelling, diffusion or count of equivalent paths. Where two fragments meet, a constant is per site, and is to be multiplied by both coverages. The adsorbate's atoms vibrate harmonically on a rigid slab, with imaginary modes and those under 50 cm⁻¹ raised to that, which understates the entropy of what is loosely bound.", "°C": [200, 300, 400], "forward": {"rev-vdW-DF2_zero_point_change_to_the_top_eV": -0.08, "rev-vdW-DF2_prefactor_over_the_top_at_300_°C_per_s": "3.0e+12", "log10_rate_constant_per_s": {"rev-vdW-DF2": [8.6, 9.3, 9.8], "r²SCAN+rVV10": [8.7, 9.4, 9.8], "optB88-vdW": [7.9, 8.7, 9.3], "RPBE": [7.0, 8.0, 8.7], "range": [1.7, 1.4, 1.1], "range_without_RPBE": [0.8, 0.7, 0.5]}}, "backward": {"rev-vdW-DF2_zero_point_change_to_the_top_eV": -0.18, "rev-vdW-DF2_prefactor_over_the_top_at_300_°C_per_s": "2.6e+10", "log10_rate_constant_per_s": {"rev-vdW-DF2": [6.9, 7.5, 7.9], "r²SCAN+rVV10": [7.7, 8.1, 8.5], "optB88-vdW": [5.1, 6.0, 6.7], "RPBE": [-2.5, -0.3, 1.3], "range": [10.2, 8.4, 7.2], "range_without_RPBE": [2.6, 2.1, 1.8]}}}, "in_rev-vdW-DF2": {"apart": {"Rh(C2H4)(Cp)*": "Rh to 4 Rh; C to 1 Rh (×6)", "Rh(Cp)*": "Rh to 3 Rh", "C2H4*": "C to 1 Rh (×2)"}, "along_the_path": {"before": {"eV_against_the_top_on_the_structures_mesh": -0.41, "parting_Rh1–C2_Å": 2.04, "bonded": "Rh to 4 Rh; C to 1 Rh (×6)"}, "top": {"eV_against_the_top_on_the_structures_mesh": 0.0, "parting_Rh1–C2_Å": 2.31, "bonded": "Rh to 4 Rh; C to 1 Rh (×5); C to 3 Rh"}, "after": {"eV_against_the_top_on_the_structures_mesh": -0.03, "parting_Rh1–C2_Å": 2.88, "bonded": "Rh to 4 Rh; C to 1 Rh (×5); C to 2 Rh"}}, "at_the_top": {"bonds_to_the_slab_Å": {"Rh1–Rh(s)": [2.4, 2.51, 2.77, 2.91], "C2–Rh(s)": [2.18], "C5–Rh(s)": [2.26, 2.4, 2.42], "C8–Rh(s)": [2.11], "C10–Rh(s)": [2.17], "C14–Rh(s)": [2.21], "C16–Rh(s)": [2.19]}, "own_bonds_Å": {"Rh1–C2": 2.31, "Rh1–H4": 1.94, "C2–H4": 1.15, "C2–C5": 1.48, "C8–C10": 1.49, "Rh1–C12": 2.08, "C10–C12": 1.49, "C12–C14": 1.5, "C8–C16": 1.48, "C14–C16": 1.44}, "bader_charge_e": -0.35, "bader_charges_e": {"Rh1": 0.18, "C2": -0.18, "C5": -0.21, "C8": -0.09, "C10": -0.08, "C12": -0.1, "C14": -0.08, "C16": -0.09}, "work_function_eV": {"clean": 5.43, "with_it": 4.12}, "d_band_centre_of_the_bonded_atoms_when_clean_eV": -1.77, "largest_move_of_a_slab_atom_Å": 0.27, "wavenumbers_cm-1": "62i 81 103 127 133 167 190 212 221 278 310 370 374 393 456 518 567 637 735 749 766 784 805 887 894 897 908 912 918 955 997 1023 1025 1093 1154 1181 1218 1238 1274 1308 1318 1324 2433 2689 2773 2830 2985 3008 3021 3047 3086", "structure_Å": "Rh1 0.00 0.00 1.91; C2 0.29 2.26 2.30; H3 -0.55 2.77 2.77; H4 0.69 1.45 3.01; C5 1.41 3.11 1.85; H6 2.43 2.73 2.13; H7 1.35 4.18 2.16; C8 1.21 -4.01 2.08; H9 1.06 -4.99 2.56; C10 0.19 -2.94 2.28; H11 -0.77 -3.21 2.72; C12 0.88 -1.70 2.73; H13 0.68 -1.38 3.78; C14 2.32 -1.93 2.41; H15 3.11 -1.28 2.80; C16 2.52 -3.33 2.16; H17 3.44 -3.87 2.41; Rh(s) -0.16 -2.22 0.26; Rh(s) -1.60 0.03 -0.03; Rh(s) 1.34 0.03 -0.07; Rh(s) -0.15 2.32 0.17; Rh(s) 1.21 4.69 0.05; Rh(s) 2.60 2.38 0.06; Rh(s) 1.20 -4.59 0.05; Rh(s) 2.63 -2.29 0.25"}}, "doubts": ["Some of these results are doubtful; see the notes after them."], "notes_on_the_results": {"doubts": ["Rh(C2H4)(Cp)* has a ring that lies on the slab, and holds its Rh by only one carbon, so it's well on the way to splitting."]}, "run_times": ["a search for a fragment's poses with the learned potential PET-MAD (81 atoms): 668 s on 16 vCPUs (AMD EPYC).", "a search for a step's saddles with the learned potential PET-MAD, 2 runs (81 atoms): 998 to 2,583 s each on 16 vCPUs (AMD EPYC).", "rev-vdW-DF2 search for a saddle and its ends in our DFT code, with the learned potential PET-MAD choosing the steps, 3 runs (81 atoms): 645 to 1,529 s each on 16 vCPUs (AMD EPYC).", "rev-vdW-DF2 relaxation of a slab in our DFT code (64 atoms): 27 s on 16 vCPUs (AMD EPYC).", "rev-vdW-DF2 single point on a slab in our DFT code, with a search for lower electronic states, 3 runs (64 to 81 atoms): 18 to 403 s each on 16 vCPUs (AMD EPYC).", "r²SCAN+rVV10 single point on a slab in our DFT code, with a search for lower electronic states, 2 runs (64 to 81 atoms): 101 to 306 s each on 16 vCPUs (AMD EPYC, Intel Xeon).", "optB88-vdW single point on a slab in our DFT code, with a search for lower electronic states, 2 runs (64 to 81 atoms): 40 to 50 s each on 16 vCPUs (AMD EPYC).", "RPBE single point on a slab in our DFT code, with a search for lower electronic states, 2 runs (64 to 81 atoms): 29 to 44 s each on 16 vCPUs (AMD EPYC).", "searches for saddles and their ends with a learned potential, and not DFT (81 atoms): 8 s on one shared H100.", "rev-vdW-DF2 force constants of an adsorbate by finite differences in our DFT code, 3 runs (81 atoms): 399 to 1,123 s each on 16 vCPUs (AMD EPYC, Intel Xeon)."]}